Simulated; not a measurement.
{"material": "amorphous SiO₂/largely crystalline HfO₂ with an oxide layer of 75% Zr and 25% Lu", "family": "dipole layers between amorphous silica and largely crystalline hafnia", "design": {"dopant": "Zr", "codopant": "Lu", "share": 25}, "added_cations_1e14_per_cm2": {"Lu": 1.81, "Zr": 5.44}, "method": "Learned potentials made this structure. NEP89 quenched the two films, and PET-MAD relaxed them, and then, with every mass set to 25 u, melted the middle of the stack at 5000 K, held it at 3200 K for 4.5 ps, cooled it to 1400 K in 9 ps and then to 100 K, and relaxed it. r²SCAN at 500 eV (PAW, Γ point, dipole correction) then relaxed it for up to 12 steps, towards 0.12 eV/Å. Atoms tagged 0 stayed where the potentials put them, and those tagged 2 moved as one body. The undoped stacks' and crystalline oxides' values were calculated beforehand in the DFT code, with the same PAW files. A threshold shift is the vacuum step of a blank, which is the same stack with a layer of HfO₂, less this stack's.", "check_against_measurements": "This method missed its check: for six elements, differences between mean shifts were 0.32 V off, where 0.25 was allowed and predicting no change gives 0.44. That supports a large change's direction, and not its size. The other quantities are unchecked. No measured shift was compared for Lu. No measured shift was compared for Zr.", "limits": "There is no silicon channel, gate metal or fixed charge, and the layer was put at the interface by hand. The potentials have no explicit long-range electrostatics. PET-MAD's energies favour large dipoles more than r²SCAN's do, so it probably exaggerates differences between layers. The slab's free faces can set its gap. The melt's height is fixed by an assumed volume for each oxide, which the added thickness mostly repeats.", "note": "This is one small glass. Its step scatters from glass to glass by 0.6 to 1.2 V, depending on the layer, so only the mean of many is a prediction. A state's shares are as the DFT code divides it among the atoms, and another division would give other shares.", "zero_of_the_shifts": "The blank only adds HfO₂ to HfO₂, which should shift nothing, yet its vacuum step lies 0.26 ± 0.05 V from that of the stack with no layer, for an unknown cause. So the zero of these shifts is unsure by about that much, and those from the blank were mostly more negative than the measured ones. This layer's mean shift is negative from the blank and positive from the stack with no layer, so the calculation doesn't show which way it moves a threshold.", "threshold_shift_of_all_cells_V": {"mean": -0.093, "standard_error": 0.061, "cells": 127, "mean_from_the_stack_with_no_layer": 0.165}, "r2SCAN": {"vacuum_step_hafnia_less_silica_eV": -1.868, "slab_gap_eV": 4.104, "highest_filled_state_shares": {"O": 0.95, "Si": 0.0, "Hf": 0.05, "Zr": 0.0, "Lu": 0.0}, "lowest_empty_state_shares": {"O": 0.41, "Si": 0.0, "Hf": 0.17, "Zr": 0.41, "Lu": 0.01}, "threshold_shift_V": 0.892, "largest_force_left_eV_per_angstrom": 0.056, "dopants": {"Lu": {"effective_coordination_number": 4.86, "oxygen_bond_angstrom": 2.175, "share_of_its_oxygens_on_Si": 0.45, "share_of_its_oxygens_on_Hf": 0.73}, "Zr": {"effective_coordination_number": 5.15, "oxygen_bond_angstrom": 2.059, "share_of_its_oxygens_on_Si": 0.22, "share_of_its_oxygens_on_Hf": 0.74}}, "Si_O_Si_bridges": 42, "oxygens_on_one_Si": 12, "O_O_bonds": 0}, "structure_from_the_learned_potentials": {"cell_angstrom": [10.5, 10.5, 29.0], "elements": "O O O O O O Si O Si Si Si O O O O O Si Si Si O O O O O O Si Si Si O O O Si O O O O Si O O O O Si O O O O Si Si O O Si Si O O Si O O O O O Si Si Si Si O O O Si O O O Si O O Hf O O Hf O Hf O O O Hf O Hf O O O O Hf O Hf Hf Hf Hf O O O O O O Hf O O O Hf O Hf O O O O Hf O O Hf Hf O O O Hf O O Hf O Hf O O O Hf Hf O O O Hf Hf O O O O Hf O O Zr O O O Lu O O Zr Lu Zr O O O O Zr O O Zr O Zr O O O", "tags": "10111001101101000101001001100010000101111001000010001111001111100101010121112212222122111221211121121122211112112222121221122112211122122111222111111111111111111111111", "positions_angstrom": [[7.932, 2.697, 9.615], [5.072, 6.774, 6.35], [5.492, 5.493, 10.019], [5.561, 8.858, 16.362], [10.162, 9.235, 12.272], [7.881, 7.636, 6.012], [1.552, 8.604, 6.355], [6.678, 7.814, 10.682], [3.981, 5.058, 9.711], [4.148, 9.952, 6.188], [8.946, 1.76, 12.219], [3.126, 6.046, 10.675], [2.979, 3.093, 6.257], [2.031, 2.078, 11.841], [3.766, 5.393, 8.079], [9.77, 1.144, 8.444], [4.413, 2.364, 6.488], [6.629, 6.185, 10.909], [8.202, 1.289, 8.848], [3.732, 3.543, 10.301], [1.189, 4.68, 7.839], [5.832, 3.13, 6.18], [1.767, 7.8, 12.153], [2.469, 7.542, 7.22], [9.342, 5.638, 5.291], [1.672, 6.468, 11.199], [0.746, 8.495, 13.221], [9.357, 4.074, 5.738], [6.7, 7.83, 8.204], [0.802, 9.751, 7.218], [0.847, 6.698, 9.816], [0.252, 5.694, 8.7], [4.373, 0.968, 5.64], [9.897, 6.681, 7.699], [2.63, 5.498, 5.756], [8.936, 8.651, 9.936], [3.447, 0.871, 8.642], [5.846, 6.993, 18.708], [0.679, 9.914, 9.851], [4.508, 1.912, 12.504], [0.948, 5.33, 12.102], [7.42, 2.819, 6.46], [1.883, 1.278, 8.458], [6.521, 5.86, 12.486], [0.444, 3.66, 5.65], [4.423, 2.023, 8.077], [1.805, 4.212, 6.382], [0.62, 0.262, 8.458], [7.401, 1.423, 12.572], [3.784, 10.035, 7.78], [9.432, 7.019, 6.159], [6.34, 7.835, 6.626], [2.189, 6.11, 14.573], [10.004, 4.485, 9.494], [7.358, 8.722, 9.471], [6.042, 6.774, 14.772], [8.34, 2.939, 5.052], [7.462, 1.465, 7.393], [6.684, 1.388, 15.425], [3.764, 0.868, 10.226], [3.502, 2.168, 11.213], [6.254, 8.365, 14.974], [6.87, 5.538, 14.022], [3.541, 6.37, 6.805], [8.438, 3.956, 7.136], [7.302, 10.376, 9.274], [2.795, 9.296, 5.482], [8.722, 3.974, 10.289], [5.598, 9.187, 6.062], [9.226, 0.703, 10.973], [0.24, 7.899, 5.616], [9.865, 9.7, 10.765], [7.734, 3.149, 21.93], [8.802, 3.371, 17.736], [10.167, 4.911, 18.404], [3.613, 8.476, 20.145], [7.733, 10.15, 21.93], [3.895, 1.395, 22.427], [2.924, 1.117, 15.557], [1.229, 6.644, 23.522], [7.777, 1.397, 23.887], [10.261, 6.646, 22.128], [10.26, 3.146, 22.13], [7.519, 2.959, 19.766], [2.524, 4.895, 23.898], [1.23, 3.144, 23.523], [3.725, 2.866, 18.309], [6.622, 1.984, 17.889], [9.07, 1.737, 20.07], [7.777, 4.896, 23.885], [6.484, 3.144, 23.517], [2.943, 8.375, 16.568], [9.147, 4.895, 22.414], [10.215, 1.369, 18.407], [4.981, 1.22, 18.934], [4.507, 8.514, 18.1], [0.083, 1.394, 23.943], [8.963, 10.246, 18.008], [0.111, 5.512, 16.214], [5.337, 1.394, 23.948], [0.624, 1.32, 16.499], [7.939, 5.373, 10.445], [1.23, 10.144, 23.523], [0.083, 4.896, 23.944], [2.483, 6.648, 21.941], [3.614, 4.873, 20.223], [2.22, 2.812, 16.471], [8.749, 6.682, 17.888], [2.289, 3.15, 19.85], [10.26, 10.144, 22.131], [0.159, 8.427, 16.491], [1.129, 1.437, 19.886], [5.008, 10.144, 22.135], [6.484, 6.643, 23.516], [2.524, 1.398, 23.899], [5.336, 8.393, 23.948], [4.745, 5.058, 18.43], [9.147, 1.395, 22.415], [0.904, 10.06, 18.29], [2.482, 3.149, 21.939], [7.734, 6.648, 21.93], [7.53, 6.513, 19.718], [10.42, 7.342, 14.044], [2.525, 8.397, 23.896], [3.896, 8.394, 22.425], [3.413, 6.664, 18.281], [1.767, 10.016, 16.323], [5.337, 4.894, 23.948], [7.776, 8.396, 23.884], [3.534, 1.335, 20.374], [2.227, 10.142, 19.893], [9.261, 7.162, 15.766], [0.082, 8.393, 23.945], [5.008, 3.144, 22.135], [5.956, 4.508, 16.976], [6.484, 10.143, 23.517], [9.148, 8.394, 22.414], [0.812, 6.686, 18.333], [6.358, 4.696, 19.671], [8.756, 8.111, 20.144], [5.008, 6.644, 22.133], [3.895, 4.894, 22.426], [2.482, 10.15, 21.94], [1.065, 4.846, 19.986], [10.062, 8.482, 18.648], [3.392, 10.362, 18.175], [5.854, 9.465, 13.853], [8.435, 5.708, 14.543], [1.424, 1.42, 13.663], [1.445, 3.374, 14.708], [9.1, 3.323, 11.744], [2.078, 6.488, 16.517], [7.15, 10.346, 16.982], [2.153, 6.664, 19.925], [2.998, 4.716, 16.812], [9.895, 1.563, 13.475], [6.56, 4.012, 14.446], [8.892, 4.929, 20.048], [5.88, 0.98, 13.593], [6.143, 1.737, 20.377], [7.841, 8.605, 15.454], [7.18, 3.247, 16.273], [1.015, 8.424, 20.156], [0.641, 5.147, 14.022], [0.951, 3.249, 18.101], [1.389, 9.645, 14.227], [5.896, 9.933, 18.639]]}, "structure_after_r2SCAN": {"cell_angstrom": [10.5, 10.5, 29.0], "elements": "O O O O O O Si O Si Si Si O O O O O Si Si Si O O O O O O Si Si Si O O O Si O O O O Si O O O O Si O O O O Si Si O O Si Si O O Si O O O O O Si Si Si Si O O O Si O O O Si O O Hf O O Hf O Hf O O O Hf O Hf O O O O Hf O Hf Hf Hf Hf O O O O O O Hf O O O Hf O Hf O O O O Hf O O Hf Hf O O O Hf O O Hf O Hf O O O Hf Hf O O O Hf Hf O O O O Hf O O Zr O O O Lu O O Zr Lu Zr O O O O Zr O O Zr O Zr O O O", "tags": "10111001101101000101001001100010000101111001000010001111001111100101010121112212222122111221211121121122211112112222121221122112211122122111222111111111111111111111111", "positions_angstrom": [[7.929, 2.713, 9.603], [5.072, 6.774, 6.35], [5.501, 5.541, 9.927], [5.294, 8.918, 16.231], [10.057, 9.21, 12.196], [7.881, 7.636, 6.012], [1.552, 8.604, 6.355], [6.716, 7.845, 10.67], [3.982, 5.092, 9.699], [4.148, 9.952, 6.188], [8.889, 1.732, 12.165], [3.142, 6.073, 10.69], [2.979, 3.093, 6.257], [1.934, 2.131, 11.718], [3.766, 5.393, 8.079], [9.77, 1.144, 8.444], [4.413, 2.364, 6.488], [6.607, 6.216, 10.86], [8.202, 1.289, 8.848], [3.728, 3.578, 10.276], [1.189, 4.68, 7.839], [5.832, 3.13, 6.18], [1.719, 7.832, 12.131], [2.469, 7.542, 7.22], [9.342, 5.638, 5.291], [1.671, 6.5, 11.172], [0.65, 8.514, 13.161], [9.357, 4.074, 5.738], [6.7, 7.83, 8.204], [0.802, 9.751, 7.218], [0.874, 6.722, 9.776], [0.252, 5.694, 8.7], [4.373, 0.968, 5.64], [9.897, 6.681, 7.699], [2.63, 5.498, 5.756], [8.954, 8.667, 9.807], [3.447, 0.871, 8.642], [5.566, 7.064, 18.55], [0.692, 9.927, 9.856], [4.377, 1.981, 12.498], [0.901, 5.365, 12.036], [7.42, 2.819, 6.46], [1.883, 1.278, 8.458], [6.331, 5.913, 12.414], [0.444, 3.66, 5.65], [4.423, 2.023, 8.077], [1.805, 4.212, 6.382], [0.62, 0.262, 8.458], [7.323, 1.445, 12.473], [3.784, 10.035, 7.78], [9.432, 7.019, 6.159], [6.34, 7.835, 6.626], [2.003, 6.146, 14.518], [9.998, 4.507, 9.51], [7.356, 8.739, 9.437], [5.853, 6.809, 14.705], [8.34, 2.939, 5.052], [7.462, 1.465, 7.393], [6.476, 1.421, 15.304], [3.755, 0.884, 10.23], [3.431, 2.212, 11.16], [6.047, 8.403, 14.886], [6.694, 5.599, 13.936], [3.541, 6.37, 6.805], [8.438, 3.956, 7.136], [7.27, 10.387, 9.264], [2.795, 9.296, 5.482], [8.718, 3.979, 10.294], [5.598, 9.187, 6.062], [9.166, 0.696, 10.901], [0.24, 7.899, 5.616], [9.835, 9.702, 10.695], [7.406, 3.249, 21.805], [8.516, 3.46, 17.601], [9.882, 4.992, 18.288], [3.311, 8.568, 20.027], [7.405, 10.25, 21.806], [3.567, 1.495, 22.302], [2.704, 1.201, 15.485], [0.902, 6.744, 23.397], [7.449, 1.497, 23.762], [9.934, 6.746, 22.004], [9.933, 3.246, 22.006], [7.202, 3.045, 19.651], [2.196, 4.995, 23.774], [0.902, 3.244, 23.398], [3.417, 2.907, 18.182], [6.332, 2.039, 17.783], [8.764, 1.841, 19.942], [7.449, 4.996, 23.76], [6.156, 3.244, 23.392], [2.694, 8.453, 16.456], [8.819, 4.995, 22.29], [9.931, 1.451, 18.3], [4.691, 1.293, 18.821], [4.222, 8.593, 17.974], [-0.244, 1.494, 23.818], [8.686, 10.326, 17.89], [-0.127, 5.573, 16.112], [5.01, 1.494, 23.823], [0.405, 1.402, 16.425], [7.93, 5.369, 10.504], [0.902, 10.244, 23.398], [-0.245, 4.996, 23.82], [2.156, 6.748, 21.816], [3.308, 4.954, 20.09], [1.97, 2.885, 16.391], [8.474, 6.751, 17.762], [1.985, 3.234, 19.727], [9.932, 10.244, 22.007], [-0.074, 8.501, 16.39], [0.826, 1.524, 19.776], [4.68, 10.244, 22.01], [6.156, 6.743, 23.391], [2.196, 1.498, 23.775], [5.009, 8.493, 23.823], [4.449, 5.157, 18.307], [8.819, 1.495, 22.29], [0.607, 10.142, 18.194], [2.154, 3.249, 21.815], [7.407, 6.748, 21.805], [7.246, 6.594, 19.578], [10.285, 7.382, 13.971], [2.197, 8.497, 23.772], [3.568, 8.494, 22.301], [3.126, 6.764, 18.178], [1.532, 10.102, 16.249], [5.009, 4.994, 23.823], [7.448, 8.496, 23.76], [3.229, 1.42, 20.252], [1.929, 10.225, 19.776], [9.05, 7.232, 15.653], [-0.245, 8.493, 23.82], [4.68, 3.244, 22.01], [5.637, 4.537, 16.865], [6.156, 10.243, 23.392], [8.82, 8.494, 22.29], [0.518, 6.772, 18.232], [6.064, 4.785, 19.541], [8.447, 8.201, 20.015], [4.68, 6.744, 22.009], [3.567, 4.994, 22.302], [2.154, 10.25, 21.816], [0.761, 4.931, 19.874], [9.77, 8.569, 18.537], [3.089, 10.436, 18.05], [5.699, 9.466, 13.714], [8.263, 5.799, 14.402], [1.37, 1.468, 13.564], [1.253, 3.424, 14.597], [9.104, 3.304, 11.741], [1.812, 6.581, 16.428], [6.875, 10.409, 16.879], [1.852, 6.752, 19.806], [2.724, 4.808, 16.761], [9.821, 1.453, 13.413], [6.399, 4.072, 14.355], [8.591, 5.02, 19.93], [5.778, 0.974, 13.46], [5.823, 1.839, 20.27], [7.615, 8.668, 15.396], [6.902, 3.302, 16.179], [0.709, 8.508, 20.047], [0.458, 5.19, 13.923], [0.659, 3.337, 17.994], [1.267, 9.682, 14.15], [5.596, 10.005, 18.525]]}, "run_times": ["melt and quench of 2 cells with the learned potential PET-MAD, 64 runs (167 atoms): 2,313 to 8,141 s each on 4 vCPUs (AMD EPYC, Intel Xeon).", "r²SCAN relaxation, 128 runs (167 atoms): 123 to 738 s each on 16 vCPUs (AMD EPYC, Intel Xeon).", "HSE06 single point, 4 runs (167 atoms): 659 to 696 s each on 16 vCPUs (AMD EPYC)."]}